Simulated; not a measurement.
{"formula": "La2Ru5Ga9", "space_group": "I4/mmm", "property": "plasma frequency and Fermi velocity", "method": {"name": "r²SCAN", "program": "The DFT code and BoltzTraP2 26.3.1", "known_error": "In our tests on 28 metals, its plasma frequencies missed the measured ones by 13% in the median and were mostly too high, most of all in the magnets Fe and FeSn, at 1.7 and 2.6 times the measured."}, "notes": ["BoltzTraP2 interpolated the bands from 1224 irreducible k-points. The sums over the Fermi surface are at 300 K, without spin–orbit coupling. The plasma frequency is Drude's, unscreened. All electrons are taken to have one mean free path λ, which isn't calculated. Correlations that make electrons heavier are left out."], "values": {"plasma_frequency_eV": 2.28, "rms_fermi_velocity_1e5_m_per_s": 3.57, "resistivity_times_mean_free_path_1e-16_ohm_m2": 37.2, "lowest_plasma_frequency_eV": 2.03, "highest_plasma_frequency_eV": 2.4, "resistivity_times_mean_free_path_along_best_axis_1e-16_ohm_m2": 32.9, "resistivity_times_mean_free_path_along_worst_axis_1e-16_ohm_m2": 50.6}, "structure": {"cell": {"a": 6.212, "c": 13.764}, "sites": [["La", "4c", 0, 0.5, 0], ["Ru", "2a", 0, 0, 0], ["Ru", "4d", 0, 0.5, 0.25], ["Ru", "4e", 0, 0, 0.3243], ["Ga", "2b", 0, 0, 0.5], ["Ga", "16m", 0.2073, 0.2073, 0.1542]], "relaxed_in": "r²SCAN", "starting_structure": "a calculated one, made by putting other elements into a structure from the Materials Project or the Crystallography Open Database and relaxing it with the learned potential PET-OMat"}, "ground_state": {"method": "r²SCAN", "program": "dft", "energy_above_hull_meV_per_atom": 3, "magnetic_order": "none"}, "notes_on_the_results": {"notes": ["The plasma frequency is 2.40 eV in the ab plane and 2.03 along c, with a root mean square of 2.28. On their own k-mesh, these sums have 0.26 states per eV and atom at the Fermi level.", "The resistivity times λ is 32.9 × 10⁻¹⁶ Ω m² in the ab plane and 50.6 along c, with a harmonic mean of 37.2."]}, "run_times": {"this_property": ["r²SCAN single point with band energies, 9 runs (16 atoms, 200 k-points): from 6 s (bands at 38 k-points) to 1.8 min (bands at 1,224 k-points) on 16 vCPUs, summing to 6.6 min.", "BoltzTraP2, band interpolation and Boltzmann transport, 5 runs (16 atoms, 6 bands): from 2 s (89 irreducible k-points) to 10 s (1,224 irreducible k-points) on 4 vCPUs, summing to 22 s.", "Together these used 1.8 vCPU-hours."]}}